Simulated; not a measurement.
{"formula": "Cs3In2Bi3", "space_group": "Cmcm", "property": "Bader charges", "method": {"name": "r²SCAN+rVV10, with Bader's analysis of the density", "program": "our DFT code", "known_error": "In our tests on over 100 crystals, our DFT code's and VASP's mean charges of an element differed by 0.01 e in the median, and by about 0.3 e at most, in perchlorates, where our DFT code's match a calculation with all the electrons."}, "notes": ["Sites are numbered by element in the order of the structure's list, and are given only where an element's atoms differ by 0.05 e or more.", "A Bader charge is not an oxidation state: in a salt it's usually smaller, and in an alloy it also counts how the atoms share the space.", "Our own script averages the atoms' charges, and gives any maximum of the density on a bond between two like atoms of a non-metal or metalloid to those atoms.", "Electrons between the atoms, as in an electride, count as an atom's unless the density has a maximum there.", "The values leave out spin–orbit coupling."], "caution": "The crystal's structure or ground state is in some doubt; see the notes after the results.", "values": {"mean_charges_e": {"Cs": 0.67, "In": 0.22, "Bi": -0.82}, "charges_of_unlike_sites_e": {"Bi1": -0.96, "Bi2": -0.75}, "mean_basin_volumes_Å3": {"Cs": 40.6, "In": 30.5, "Bi": 48.4}}, "structure": {"cell": {"a": 5.042, "b": 15.078, "c": 17.325}, "sites": [["Cs", "4c", 0, 0.1335, 0.25], ["Cs", "8f", 0, 0.4386, 0.1094], ["In", "8f", 0, 0.2612, 0.5947], ["Bi", "4c", 0, 0.83, 0.25], ["Bi", "8f", 0, 0.14, 0.0432]], "relaxed_in": "r²SCAN+rVV10", "starting_structure": "a calculated one from the Alexandria database"}, "ground_state": {"method": "r²SCAN+rVV10", "program": "our DFT code", "energy_above_hull_meV_per_atom": 29, "magnetic_order": "none"}, "notes_on_the_results": {"notes": ["The remaining notes are on the crystal's structure and ground state.", "The ground state's bands, in r²SCAN+rVV10, touch or overlap only slightly, and that functional can close a real gap."]}, "run_times": {"this_property": ["Our DFT code, r²SCAN+rVV10 single point with Bader charges (16 atoms, 180 k-points): 34 s on 16 vCPUs (Intel Xeon)."]}}